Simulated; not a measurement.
{"formula": "Na2In2GeS6", "space_group": "Cc", "property": "relaxed structure and ground state", "method": {"name": "PBE", "program": "dft", "in_general": "The crystal is relaxed with density functional theory in a plane-wave PAW code, using PBE, a GGA functional, with spin. DFT starts from a learned potential's guess (PET-MAD or PET-OMat) where that lies near the starting structure, and from the starting structure too where the guess goes far. A few collinear magnetic orders are tried wherever a moment survives, and the relaxation keeps the starting symmetry unless such an order lowers it. All this is at 0 K, for perfectly ordered crystals, without zero-point energy, spin–orbit coupling, a Hubbard U or long-range dispersion forces."}, "structure": {"cell": {"a": 12.282, "b": 8.05, "c": 12.547, "beta": 108.51}, "sites": [["Na", "4a", 0, 0.073, 0], ["Na", "4a", 0.2225, 0.2908, 0.6782], ["In", "4a", 0.0434, 0.4158, 0.3178], ["In", "4a", 0.3635, 0.0558, 0.0149], ["Ge", "4a", 0.2974, 0.2166, 0.2583], ["S", "4a", 0.0242, 0.2788, 0.4878], ["S", "4a", 0.2227, 0.0001, 0.8214], ["S", "4a", 0.2234, 0.2329, 0.0722], ["S", "4a", 0.2535, 0.4496, 0.3362], ["S", "4a", 0.4228, 0.198, 0.6332], ["S", "4a", 0.4894, 0.2201, 0.3096]], "relaxed_in": "PBE", "starting_structure": "a measured one from the Crystallography Open Database", "before_relaxation": {"space_group": "Cc", "cell": {"a": 12.165, "b": 7.821, "c": 12.236, "beta": 108.66}, "sites": [["Na", "4a", 0, 0.0716, 0], ["Na", "4a", 0.2191, 0.316, 0.6571], ["In", "4a", 0.0347, 0.4207, 0.3075], ["In", "4a", 0.3517, 0.0651, 0.0025], ["Ge", "4a", 0.2895, 0.2224, 0.2519], ["S", "4a", 0.0154, 0.2778, 0.4767], ["S", "4a", 0.2127, 0.0024, 0.807], ["S", "4a", 0.2176, 0.2513, 0.0634], ["S", "4a", 0.2451, 0.4546, 0.3344], ["S", "4a", 0.4148, 0.1922, 0.6213], ["S", "4a", 0.4804, 0.2276, 0.3013]]}}, "values": {"volume_Å3_per_atom": 26.73, "density_g_per_cm3": 3.05, "formation_energy_eV_per_atom": -0.763, "band_gap_eV": 2.23, "least_direct_gap_eV": 2.23, "magnetic_order": "none"}, "measured": ["Measured at an unlisted temperature: a = 12.165 Å, b = 7.821 Å, c = 12.236 Å and β = 108.66° (Yohannan and Vidyasagar, Journal of Solid State Chemistry, 2016; COD 1561503). The relaxed volume is 6.7% larger. In the measured cell, the relaxed fractional coordinates put every atom within 0.26 Å of its measured place."], "notes_on_the_results": {"notes": ["Relaxed Na₂In₂GeS₆: space group Cc, 22 atoms in the primitive cell, 26.73 Å³ per atom, 3.05 g/cm³", "Neighbours: Na1 has 5 S at 2.84 to 3.08 Å [distorted NaS₅ trigonal bipyramid]. Na2 has 4 S (1 at 2.79, 2 at 2.82 and 1 at 2.95 Å) [NaS₄, with angles of 95 to 121°]. In1 and In2 have 4 S at 2.48 to 2.53 Å [InS₄ tetrahedron, angles 93 to 116°]. Ge has 4 S (2 at 2.23, 1 at 2.24 and 1 at 2.26 Å) [GeS₄ tetrahedron, angles 104 to 115°]. S1 and S5 have 2 In at 2.48 to 2.49 Å (100 to 103° apart) and 2 Na at 2.79 to 2.86 Å. S2, S3 and S6 have 1 Ge at 2.23 to 2.24 Å, 1 In at 2.51 to 2.53 Å (Ge–S–In 100 to 104°) and 1 Na at 2.88 to 2.95 Å. S4 has 1 Ge at 2.26 Å, 1 In at 2.53 Å and 2 Na at 2.82 and 3.08 Å. The shortest In–Ge distance is 3.64 Å, Na–Ge 3.67 Å, In–In 3.81 Å and Na–In 3.99 Å.", "DFT ends in this structure both from the starting structure and from a learned potential's guess.", "Formation energy: −0.763 eV per atom, from bcc Na (space group Im-3m), tetragonal In (space group I4/mmm), Ge (space group Fd-3m) and orthorhombic S₈ (space group Fddd).", "Magnetism: no moments survive from a start with parallel spins.", "Band gap (PBE): 2.23 eV, direct, at Γ."]}, "run_times": {"this_calculation": ["The learned potential PET-MAD, first guess at the structure, which DFT may not use (22 atoms): 15 s on 4 vCPUs (AMD EPYC).", "PBE single point, 2 runs (22 atoms, 24 k-points, spin-polarised): 31 to 36 s each on 4 vCPUs (AMD EPYC).", "PBE single point (22 atoms, 75 k-points): 38 s on 16 vCPUs (AMD EPYC).", "PBE relaxation (22 atoms, 24 k-points, 7 steps): 9 s on 16 vCPUs (AMD EPYC).", "PBE relaxation (22 atoms, 15 k-points, 6 steps): 30 s on 4 vCPUs (AMD EPYC).", "PBE single point with band energies (22 atoms, 18 k-points, bands at 50 k-points): 19 s on 16 vCPUs (AMD EPYC).", "PBE single point with band energies (22 atoms, 18 k-points, bands at 5 k-points): 17 s on 4 vCPUs (AMD EPYC).", "Together these used 26 vCPU-minutes."]}}